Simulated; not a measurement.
{"formula": "Mn2B", "space_group": "I4/mcm", "property": "relaxed structure and ground state", "method": {"name": "PBE0", "program": "dft", "in_general": "The crystal is relaxed with density functional theory in a plane-wave PAW code, using PBE0, a hybrid functional with a quarter of exact exchange, with spin. DFT starts from a learned potential's guess (PET-MAD or PET-OMat) where that lies near the starting structure, and from the starting structure too where the guess goes far. A few collinear magnetic orders are tried wherever a moment survives, and the relaxation keeps the starting symmetry unless such an order lowers it. All this is at 0 K, for perfectly ordered crystals, without zero-point energy, spin–orbit coupling, a Hubbard U or long-range dispersion forces. Here r²SCAN relaxes each crystal first and searches its magnetic orders. PBE0 then relaxes it again on a coarser k-mesh, and its energy is corrected to the usual mesh by the change that r²SCAN shows between the two. In HSE06, where we tested it, that leaves an error of about 2 meV per atom in an insulator, and up to 20 in a metal. Where both functionals give a crystal no moments and a gap of over 0.15 eV, and r²SCAN shows that the coarser mesh displaces its structure, that is corrected in the same way."}, "notes": ["PBE0 began from r²SCAN's result, and ran on a coarser k-mesh. Its energy is corrected to the usual mesh by the change that r²SCAN shows between the two, which in a metal leaves it uncertain by 5 to 20 meV per atom."], "caution": "Some of these results are doubtful; see the notes after them.", "structure": {"cell": {"a": 5.393, "c": 4.682}, "sites": [["Mn", "8h", 0.1739, 0.6739, 0], ["B", "4a", 0, 0, 0.25]], "relaxed_in": "PBE0", "starting_structure": "a measured one from the Crystallography Open Database", "before_relaxation": {"space_group": "I4/mcm", "cell": {"a": 5.148, "c": 4.208}, "sites": [["Mn", "8h", 0.163, 0.663, 0], ["B", "4a", 0, 0, 0.25]]}}, "values": {"volume_Å3_per_atom": 11.35, "density_g_per_cm3": 5.89, "formation_energy_eV_per_atom": 0.175, "band_gap_eV": 0.0, "magnetic_order": "ferromagnetic", "net_spin_moment_μB_per_formula_unit": 6.95, "largest_atomic_spin_moment_μB": 3.55}, "measured": ["Measured at an unlisted temperature: a = 5.148 Å and c = 4.208 Å (Acta Chemica Scandinavica, 1950; COD 1511237). The relaxed volume is 22.1% larger. In the measured cell, the relaxed fractional coordinates put every atom within 0.08 Å of its measured place."], "notes_on_the_results": {"notes": ["Relaxed Mn₂B: space group I4/mcm, 6 atoms in the primitive cell, 11.35 Å³ per atom, 5.89 g/cm³", "Neighbours: Mn has 4 B at 2.31 Å and 11 Mn at 2.61 to 3.00 Å. B has 8 Mn at 2.31 Å and 2 B at 2.34 Å.", "Formation energy: 0.175 eV per atom, from antiferromagnetic δ-Mn (space group Im-3m, not its usual form) and α-rhombohedral B (space group R-3m).", "Magnetism: ferromagnetic, with a net moment of 6.95 μB per formula unit (μ₀M = 2.381 T). The moments within atomic spheres, whose radii are about 0.4 of each atom's shortest bond and so grow with it, are Mn 3.55, B −0.41 μB. r²SCAN searched the magnetic orders from 16 collinear starts, and its best with opposed spins was then relaxed in PBE0 too. In PBE0 that lies 128 meV per Mn above parallel spins, give or take 30 on these k-meshes. In r²SCAN itself, the best order with opposed spins lies 277 meV per magnetic atom below parallel spins.", "The d or f electrons can settle in several states. Started with a U on them, they end 666 meV per atom lower than from the usual start, before PBE0 moves any atom, and that state is given. The U itself isn't in the result. In a magnetic alloy or element, PBE0 has several states of the d orbitals, and one of lower symmetry may lie below this one. In our tests in HSE06 one did in four of eight such metals, by 0.04 to 0.21 eV per atom. Opposed spins can themselves lower the symmetry and reach such a state, so the difference between the two orders may be off by as much.", "r²SCAN had relaxed the crystal to 9.16 Å³ per atom.", "Band gap (PBE0): none, so it is a metal."], "on_the_method": {"caveats": ["The U itself isn't in the result. In a magnetic alloy or element, PBE0 has several states of the d orbitals, and one of lower symmetry may lie below this one. In our tests in HSE06 one did in four of eight such metals, by 0.04 to 0.21 eV per atom. Opposed spins can themselves lower the symmetry and reach such a state, so the difference between the two orders may be off by as much."]}}, "run_times": {"this_calculation": ["r²SCAN single point, 27 runs: from 3 s (6 atoms, 9×9×9 k-mesh, light settings) to 34 s (6 atoms, 12×12×12 k-mesh, spin-polarised) on 4 vCPUs (AMD EPYC), summing to 4.2 min.", "r²SCAN single point, 2 runs (spin-polarised): 6 s (12 atoms, 384 k-points, light settings) and 10 s (6 atoms, 12×12×12 k-mesh) on 16 vCPUs (AMD EPYC).", "r²SCAN relaxation (6 atoms, 9×9×9 k-mesh, spin-polarised, 10 steps): 15 s on 4 vCPUs (AMD EPYC).", "r²SCAN relaxation, 4 runs (6 atoms, spin-polarised): from 6 s (9×9×9 k-mesh, 8 steps) to 12 s (9×9×9 k-mesh, 7 steps) on 16 vCPUs, summing to 32 s.", "PBE0 single point, 6 runs (6 atoms, 6×6×6 k-mesh, spin-polarised): 64 s to 2.1 min each on 16 vCPUs, summing to 8.6 min.", "PBE0 single point, with its SCF unconverged, 4 runs (6 atoms, 6×6×6 k-mesh, spin-polarised): 14 to 42 s each on 16 vCPUs, summing to 1.8 min.", "PBE0 relaxation, 3 runs (6 atoms, 6×6×6 k-mesh, spin-polarised): from 2.1 min (4 steps) to 8.6 min (6 steps) on 16 vCPUs (AMD EPYC), summing to 17 min.", "Together these used 7.9 vCPU-hours."]}}